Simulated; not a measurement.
{"series": "The Ag–Ca system: Hall coefficients", "what_changes": "the structure, and the share of Ca where the formulas differ", "about": "These values are gathered from the members' own records, and the series may have further members that aren't given here. A pair of members is compared in the methods that have both. The methods disagree on it if two put it in opposite orders, each by more than any stated margin, and it's otherwise too close to tell if one is within that margin. Signs are counted likewise. A percentage is null where the mean size is within the margin. Agreement between methods doesn't show that they're right.", "quantities": [{"quantity": "the mean weak-field Hall coefficient at 295 K, for equal mean free paths, in 1e-10 m³/C", "methods_and_checks": ["Plane-wave PAW DFT, on perfect crystals at zero pressure, some of which may really be disordered, or stable only at another pressure or temperature. The main method is r²SCAN. Every method takes the main one's 0 K lattice. The transport is semiclassical, and the scattering isn't calculated: all states are assumed to have equal paths. The mean is a third of the Hall tensor's trace, and is negative for electrons. Our Hall coefficients missed their lab check, which was fixed beforehand for equal paths. In 15 nonmagnetic compounds at room temperature, two of them silicides and none an aluminide, the main method's differed from the measured ones by a median 59%, with one sign wrong, and 5 of 14 elements' signs were wrong too. For equal times the compounds' differed by 57%, with no sign wrong. With the phonons' own scattering they differed by 39%, with no sign wrong, in the 14 that gave a value. Most of the measurements are of films or were read off figures, and three doubtful ones were left out. Other studies of three of our worst misses, which we looked for only afterwards, differ from those used by up to tenfold and lie nearer to ours, so these figures may overstate our errors up to twofold."], "members": [{"member": "Ca2Ag7 (Cmcm)", "note": "In HSE06 the program warned of a possible lower state, with a gap or unpaired spins, though true metals can get that warning too. None was searched for.", "r²SCAN": 3.69, "PBEsol": 3.98, "LAK": 3.91, "HSE06": 3.04, "r²SCAN with spin–orbit coupling": 3.69}, {"member": "Ca3Ag8 (Im-3m)", "note": "In HSE06 the program warned of a possible lower state, with a gap or unpaired spins, though true metals can get that warning too. None was searched for. In r²SCAN its bands' parts of the mean Hall coefficient for equal paths nearly cancel, so unequal scattering could change even its sign. In r²SCAN with spin–orbit coupling the run for a better Hall tensor at 295 K gave no value, so it's that of the program's orbits, and may be 10% off or much more.", "r²SCAN": -3.51, "PBEsol": -4.22, "LAK": -4.22, "HSE06": -3.62, "r²SCAN with spin–orbit coupling": -3.94}, {"member": "CaAg2 (Imma)", "r²SCAN": -4.01, "PBEsol": -3.83, "LAK": -4.06, "HSE06": -3.92, "r²SCAN with spin–orbit coupling": -4.07}, {"member": "CaAg (Cmcm)", "note": "In HSE06 the program warned of a possible lower state, with a gap or unpaired spins, though true metals can get that warning too. None was searched for. For a field along at least one axis, the Hall coefficient's sign depends on the scattering.", "r²SCAN": -0.535, "PBEsol": -0.616, "LAK": -0.36, "HSE06": -0.768, "r²SCAN with spin–orbit coupling": -0.499}, {"member": "Ca5Ag3 (I4/mcm)", "note": "In HSE06 the program warned of a possible lower state, with a gap or unpaired spins, though true metals can get that warning too. None was searched for.", "r²SCAN": -5.46, "PBEsol": -4.87, "LAK": -4.56, "HSE06": -5.01, "r²SCAN with spin–orbit coupling": -5.16}], "agreement": {"margin": 0.05, "all methods": {"on_each_member's_sign": {"agree": 5, "disagree": 0}, "on_each_pair's_order": {"agree": 9, "disagree": 1}}, "PBEsol against r²SCAN": {"on_each_member's_sign": {"agree": 5, "disagree": 0}, "on_each_pair's_order": {"agree": 9, "disagree": 1}, "mean_difference": 0.0538, "mean_absolute_difference_as_percent_of_the_mean_size": 10.8, "mean_absolute_difference_in_changes_between_members_as_percent_of_their_mean_size": 13.6}, "LAK against r²SCAN": {"on_each_member's_sign": {"agree": 5, "disagree": 0}, "on_each_pair's_order": {"agree": 9, "disagree": 1}, "mean_difference": 0.107, "mean_absolute_difference_as_percent_of_the_mean_size": 11.9, "mean_absolute_difference_in_changes_between_members_as_percent_of_their_mean_size": 16.0}, "HSE06 against r²SCAN": {"on_each_member's_sign": {"agree": 5, "disagree": 0}, "on_each_pair's_order": {"agree": 10, "disagree": 0}, "mean_difference": -0.0906, "mean_absolute_difference_as_percent_of_the_mean_size": 8.9, "mean_absolute_difference_in_changes_between_members_as_percent_of_their_mean_size": 11.6}, "r²SCAN with spin–orbit coupling against r²SCAN": {"on_each_member's_sign": {"agree": 5, "disagree": 0}, "on_each_pair's_order": {"agree": 10, "disagree": 0}, "mean_difference": -0.0308, "mean_absolute_difference_as_percent_of_the_mean_size": 4.8, "mean_absolute_difference_in_changes_between_members_as_percent_of_their_mean_size": 7.1}}}, {"quantity": "the mean weak-field Hall coefficient at 295 K, for equal relaxation times, in 1e-10 m³/C", "methods_and_checks": ["Plane-wave PAW DFT, on perfect crystals at zero pressure, some of which may really be disordered, or stable only at another pressure or temperature. The main method is r²SCAN. Every method takes the main one's 0 K lattice. The transport is semiclassical, and the scattering isn't calculated: all states are assumed to have equal times. The mean is a third of the Hall tensor's trace, and is negative for electrons. Our Hall coefficients missed their lab check, which was fixed beforehand for equal paths. In 15 nonmagnetic compounds at room temperature, two of them silicides and none an aluminide, the main method's differed from the measured ones by a median 59%, with one sign wrong, and 5 of 14 elements' signs were wrong too. For equal times the compounds' differed by 57%, with no sign wrong. With the phonons' own scattering they differed by 39%, with no sign wrong, in the 14 that gave a value. Most of the measurements are of films or were read off figures, and three doubtful ones were left out. Other studies of three of our worst misses, which we looked for only afterwards, differ from those used by up to tenfold and lie nearer to ours, so these figures may overstate our errors up to twofold."], "members": [{"member": "Ca2Ag7 (Cmcm)", "note": "In HSE06 the program warned of a possible lower state, with a gap or unpaired spins, though true metals can get that warning too. None was searched for.", "r²SCAN": 3.0, "PBEsol": 3.05, "LAK": 3.74, "HSE06": 2.46, "r²SCAN with spin–orbit coupling": 2.91}, {"member": "Ca3Ag8 (Im-3m)", "note": "In HSE06 the program warned of a possible lower state, with a gap or unpaired spins, though true metals can get that warning too. None was searched for. In r²SCAN its bands' parts of the mean Hall coefficient for equal paths nearly cancel, so unequal scattering could change even its sign. In r²SCAN with spin–orbit coupling the run for a better Hall tensor at 295 K gave no value, so it's that of the program's orbits, and may be 10% off or much more.", "r²SCAN": -4.05, "PBEsol": -4.5, "LAK": -4.8, "HSE06": -4.51, "r²SCAN with spin–orbit coupling": -4.48}, {"member": "CaAg2 (Imma)", "r²SCAN": -2.74, "PBEsol": -2.78, "LAK": -2.88, "HSE06": -2.7, "r²SCAN with spin–orbit coupling": -2.79}, {"member": "CaAg (Cmcm)", "note": "In HSE06 the program warned of a possible lower state, with a gap or unpaired spins, though true metals can get that warning too. None was searched for. For a field along at least one axis, the Hall coefficient's sign depends on the scattering.", "r²SCAN": -0.719, "PBEsol": -0.564, "LAK": -0.804, "HSE06": -0.945, "r²SCAN with spin–orbit coupling": -0.736}, {"member": "Ca5Ag3 (I4/mcm)", "note": "In HSE06 the program warned of a possible lower state, with a gap or unpaired spins, though true metals can get that warning too. None was searched for.", "r²SCAN": -8.89, "PBEsol": -7.42, "LAK": -8.12, "HSE06": -8.08, "r²SCAN with spin–orbit coupling": -8.64}], "agreement": {"margin": 0.05, "all methods": {"on_each_member's_sign": {"agree": 5, "disagree": 0}, "on_each_pair's_order": {"agree": 10, "disagree": 0}}, "PBEsol against r²SCAN": {"on_each_member's_sign": {"agree": 5, "disagree": 0}, "on_each_pair's_order": {"agree": 10, "disagree": 0}, "mean_difference": 0.237, "mean_absolute_difference_as_percent_of_the_mean_size": 11.2, "mean_absolute_difference_in_changes_between_members_as_percent_of_their_mean_size": 14.9}, "LAK against r²SCAN": {"on_each_member's_sign": {"agree": 5, "disagree": 0}, "on_each_pair's_order": {"agree": 10, "disagree": 0}, "mean_difference": 0.107, "mean_absolute_difference_as_percent_of_the_mean_size": 12.8, "mean_absolute_difference_in_changes_between_members_as_percent_of_their_mean_size": 14.5}, "HSE06 against r²SCAN": {"on_each_member's_sign": {"agree": 5, "disagree": 0}, "on_each_pair's_order": {"agree": 10, "disagree": 0}, "mean_difference": -0.0752, "mean_absolute_difference_as_percent_of_the_mean_size": 10.7, "mean_absolute_difference_in_changes_between_members_as_percent_of_their_mean_size": 11.8}, "r²SCAN with spin–orbit coupling against r²SCAN": {"on_each_member's_sign": {"agree": 5, "disagree": 0}, "on_each_pair's_order": {"agree": 10, "disagree": 0}, "mean_difference": -0.0674, "mean_absolute_difference_as_percent_of_the_mean_size": 4.3, "mean_absolute_difference_in_changes_between_members_as_percent_of_their_mean_size": 5.3}}}, {"quantity": "the transverse magnetoresistance at 295 K, in 10 T and for a path of 10 nm, in %", "methods_and_checks": ["Plane-wave PAW DFT, on perfect crystals at zero pressure, some of which may really be disordered, or stable only at another pressure or temperature. The main method is r²SCAN. Every method takes the main one's 0 K lattice. The transport is semiclassical, and the scattering isn't calculated: all states are assumed to have equal paths. It's a mean over three axes at right angles, and has no lab check."], "members": [{"member": "Ca2Ag7 (Cmcm)", "note": "In HSE06 the program warned of a possible lower state, with a gap or unpaired spins, though true metals can get that warning too. None was searched for.", "r²SCAN": 6.3, "PBEsol": 6.3, "LAK": 6.5, "HSE06": 6.8, "r²SCAN with spin–orbit coupling": 7.2}, {"member": "Ca3Ag8 (Im-3m)", "note": "In HSE06 the program warned of a possible lower state, with a gap or unpaired spins, though true metals can get that warning too. None was searched for.", "r²SCAN": 6.9, "PBEsol": 6.8, "LAK": 7.7, "HSE06": 7.0, "r²SCAN with spin–orbit coupling": 6.7}, {"member": "CaAg2 (Imma)", "r²SCAN": 2.5, "PBEsol": 2.6, "LAK": 2.6, "HSE06": 2.6, "r²SCAN with spin–orbit coupling": 2.4}, {"member": "CaAg (Cmcm)", "note": "In HSE06 the program warned of a possible lower state, with a gap or unpaired spins, though true metals can get that warning too. None was searched for.", "r²SCAN": 1.5, "PBEsol": 1.4, "LAK": 1.6, "HSE06": 1.8, "r²SCAN with spin–orbit coupling": 1.8}, {"member": "Ca5Ag3 (I4/mcm)", "note": "In HSE06 the program warned of a possible lower state, with a gap or unpaired spins, though true metals can get that warning too. None was searched for.", "r²SCAN": 8.0, "PBEsol": 7.7, "LAK": 8.2, "HSE06": 8.7, "r²SCAN with spin–orbit coupling": 7.4}], "agreement": {"margin": 0.01, "all methods": {"on_each_member's_sign": {"agree": 5, "disagree": 0}, "on_each_pair's_order": {"agree": 9, "disagree": 1}}, "PBEsol against r²SCAN": {"on_each_member's_sign": {"agree": 5, "disagree": 0}, "on_each_pair's_order": {"agree": 10, "disagree": 0}, "mean_difference": -0.08, "mean_absolute_difference_as_percent_of_the_mean_size": 2.4, "mean_absolute_difference_in_changes_between_members_as_percent_of_their_mean_size": 5.2}, "LAK against r²SCAN": {"on_each_member's_sign": {"agree": 5, "disagree": 0}, "on_each_pair's_order": {"agree": 10, "disagree": 0}, "mean_difference": 0.28, "mean_absolute_difference_as_percent_of_the_mean_size": 5.6, "mean_absolute_difference_in_changes_between_members_as_percent_of_their_mean_size": 8.6}, "HSE06 against r²SCAN": {"on_each_member's_sign": {"agree": 5, "disagree": 0}, "on_each_pair's_order": {"agree": 10, "disagree": 0}, "mean_difference": 0.34, "mean_absolute_difference_as_percent_of_the_mean_size": 6.7, "mean_absolute_difference_in_changes_between_members_as_percent_of_their_mean_size": 9.2}, "r²SCAN with spin–orbit coupling against r²SCAN": {"on_each_member's_sign": {"agree": 5, "disagree": 0}, "on_each_pair's_order": {"agree": 9, "disagree": 1}, "mean_difference": 0.06, "mean_absolute_difference_as_percent_of_the_mean_size": 8.3, "mean_absolute_difference_in_changes_between_members_as_percent_of_their_mean_size": 20.1}}}]}